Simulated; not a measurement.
{"series": "Knocking S, kicked with any ligands of its own, off bare Cu(111), along the normal, after a modification (added S)", "what_changes": "the coverage, and with it the site", "about": "These values are gathered from the members' own records, and the series may have further members that aren't given here. A pair of members is compared in the methods that have both. The methods disagree on it if two put it in opposite orders, each by more than any stated margin, and it's otherwise too close to tell if one is within that margin. Signs are counted likewise. A percentage is null where the mean size is within the margin. Agreement between methods doesn't show that they're right.", "quantities": [{"quantity": "the least kick that takes it off, in eV", "methods_and_checks": ["Molecular dynamics in r²SCAN in VASP, on few k-points, with each threshold found to within 3%. Where surfaces are compared, each has one site, chosen for its few bonds to the host, and beside a foreign atom if any is. It needn't be the easiest site. A group's atoms all get the same velocity, and the threshold for a recoil of just one of them could be quite different. A sample was searched again in other functionals. Three thresholds in r²SCAN were checked against electron-beam damage. A threshold's largest part is the energy to free an atom, which was checked by 24 elements' cohesive energies, without zero-point or spin–orbit terms. In r²SCAN those are a mean of 0.36 eV (6%) off, and the differences between elements 0.51 eV (25%), of which 94% have the right sign. The three thresholds meet the marks that were set beforehand, but those differences miss theirs, of 20%, so a comparison between elemental solids is rough."], "members": [{"member": "1 in the cell, or 1.5 per nm²: S from atom 60, with 3 bonds to Cu", "r²SCAN": 4.87}, {"member": "3 in the cell, or 4.6 per nm²: S from atom 60, with 3 bonds to Cu", "note": "Its own record lists doubts.", "r²SCAN": 4.81}, {"member": "4 in the cell, or 6.1 per nm²: S from atom 33, with 3 bonds to Cu", "r²SCAN": 4.64}, {"member": "6 in the cell, or 9.1 per nm²: S from atom 64, with 3 bonds to Cu", "r²SCAN": 6.7}, {"member": "9 in the cell, or 13.7 per nm²: S from atom 68, with 4 bonds to Cu", "r²SCAN": 7.3}, {"member": "12 in the cell, or 18.2 per nm²: S from atom 71, with 3 bonds to Cu", "note": "Its own record lists doubts.", "r²SCAN": 5.1}]}, {"quantity": "the frozen removal energy, in eV", "methods_and_checks": ["In VASP, on few k-points. The energy to take the kicked atoms far away with every atom frozen, theirs and the slab's, as single points on the r²SCAN structure. The slab and the free atoms are each neutral, and each the lowest that a few starting spins led to. The other methods start from r²SCAN's electronic states, and only rVV10 has long-range dispersion. Nothing relaxes, so it's more than a desorption energy. It can't be measured."], "members": [{"member": "1 in the cell, or 1.5 per nm²: S from atom 60, with 3 bonds to Cu", "r²SCAN": 4.59, "r²SCAN+rVV10": 4.76, "PBEsol": 4.99, "RPBE": 3.94}, {"member": "3 in the cell, or 4.6 per nm²: S from atom 60, with 3 bonds to Cu", "note": "Its own record lists doubts.", "r²SCAN": 4.54, "r²SCAN+rVV10": 4.75, "PBEsol": 4.96, "RPBE": 3.89}, {"member": "4 in the cell, or 6.1 per nm²: S from atom 33, with 3 bonds to Cu", "r²SCAN": 4.32, "r²SCAN+rVV10": 4.54, "PBEsol": 4.75, "RPBE": 3.65}, {"member": "6 in the cell, or 9.1 per nm²: S from atom 64, with 3 bonds to Cu", "r²SCAN": 6.08, "r²SCAN+rVV10": 6.22, "PBEsol": 6.44, "RPBE": 5.32}, {"member": "9 in the cell, or 13.7 per nm²: S from atom 68, with 4 bonds to Cu", "r²SCAN": 6.68, "r²SCAN+rVV10": 6.84, "PBEsol": 7.06, "RPBE": 5.82}, {"member": "12 in the cell, or 18.2 per nm²: S from atom 71, with 3 bonds to Cu", "note": "Its own record lists doubts.", "r²SCAN": 4.68, "r²SCAN+rVV10": 4.86, "PBEsol": 5.1, "RPBE": 3.97}], "agreement": {"margin": 0.1, "all methods": {"on_each_member's_sign": {"agree": 6, "disagree": 0}, "on_each_pair's_order": {"agree": 12, "disagree": 0, "too_close_to_tell": 3}}, "r²SCAN+rVV10 against r²SCAN": {"on_each_member's_sign": {"agree": 6, "disagree": 0}, "on_each_pair's_order": {"agree": 13, "disagree": 0, "too_close_to_tell": 2}, "mean_difference": 0.18, "mean_absolute_difference_as_percent_of_the_mean_size": 3.5, "mean_absolute_difference_in_changes_between_members_as_percent_of_their_mean_size": 3.4}, "PBEsol against r²SCAN": {"on_each_member's_sign": {"agree": 6, "disagree": 0}, "on_each_pair's_order": {"agree": 13, "disagree": 0, "too_close_to_tell": 2}, "mean_difference": 0.402, "mean_absolute_difference_as_percent_of_the_mean_size": 7.8, "mean_absolute_difference_in_changes_between_members_as_percent_of_their_mean_size": 3.0}, "RPBE against r²SCAN": {"on_each_member's_sign": {"agree": 6, "disagree": 0}, "on_each_pair's_order": {"agree": 12, "disagree": 0, "too_close_to_tell": 3}, "mean_difference": -0.717, "mean_absolute_difference_as_percent_of_the_mean_size": 13.9, "mean_absolute_difference_in_changes_between_members_as_percent_of_their_mean_size": 8.6}}}]}